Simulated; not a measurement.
{"formula": "GeF2", "space_group": "P2_12_12_1", "property": "band gap", "method": {"name": "HSE06, without phonons or spin–orbit coupling, but for the values that name the coupling", "program": "dft", "known_error": "In our tests on ten ionic halides to which it gave 4 to 6 eV, HSE06 was 1.1 to 2.6 eV narrower than the measured band gap."}, "notes": ["HSE06's band edges were sought on its k-mesh, at points where the ground state's bands lie at or near their edges, and where its own levels pointed to a narrower gap. So a place that symmetry doesn't fix is usually taken from those bands, and is only rough.", "Coordinates of k are in the reciprocal axes of the conventional cell."], "values": {"band_gap_eV": 5.19, "gap_type": "indirect", "valence_top_at": "Γ", "conduction_bottom_at": "near k = (0, 0.37, 0)", "least_direct_gap_eV": 5.56, "least_direct_gap_at": "near k = (0, 0.26, 0)", "band_gap_with_spin_orbit_eV": 5.15}, "structure": {"cell": {"a": 4.457, "b": 5.118, "c": 8.019}, "sites": [["Ge", "4a", 0.2479, 0.0052, 0.1271], ["F", "4a", 0.0398, 0.5885, 0.5276], ["F", "4a", 0.069, 0.2337, 0.2841]], "relaxed_in": "r²SCAN+rVV10", "starting_structure": "a measured one from the Crystallography Open Database"}, "ground_state": {"method": "r²SCAN+rVV10", "program": "dft", "energy_above_hull_meV_per_atom": 21, "band_gap_eV": 4.43, "magnetic_order": "none"}, "notes_on_the_results": {"notes": ["The gap with spin–orbit coupling is HSE06's, less the 0.04 eV that the coupling takes from the gap in r²SCAN on this structure.", "The remaining notes are on the crystal's structure and ground state.", "Its volume ends 9% smaller than in the measured structure from which it began. The calculation leaves out thermal and zero-point expansion."]}, "run_times": {"this_property": ["HSE06 single point with band energies (12 atoms, 32 k-points, bands at 3 k-points): 31 s on 16 vCPUs (AMD EPYC).", "r²SCAN single point, 2 runs (12 atoms): 6 s (48 k-points) and 11 s (224 k-points) on 4 vCPUs (AMD EPYC).", "r²SCAN single point with band energies, 2 runs (12 atoms, 48 k-points): 15 s (bands at 34 k-points) and 25 s (bands at 88 k-points) on 4 vCPUs (AMD EPYC).", "r²SCAN+SOC single point with band energies (12 atoms, 48 k-points, with a search for the band edges): 84 s on 16 vCPUs (AMD EPYC).", "Together these used 34 vCPU-minutes.", "Of these, the runs added for a study of the band edges with spin–orbit coupling used 26 vCPU-minutes."]}}